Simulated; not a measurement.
{"formula": "CaCr4(PO4)4", "space_group": "P1", "property": "effective masses", "method": {"name": "r²SCAN+U without spin–orbit coupling or phonons, as the bare bands' conductivity masses, averaged over each edge's carriers at 300 K", "program": "The DFT code and BoltzTraP2 26.3.1"}, "notes": ["A carrier's mass is the harmonic mean over directions.", "The distance to the next band is the least at one k-point, among the states within 0.1 eV of the edge.", "A density-of-states mass is that of one band with both spins which would hold as many carriers.", "The moments are held in their order, which a real crystal may have lost at 300 K. Another order, even of nearly the same energy, can halve or double a heavy mass.", "Values are capped at 50 mₑ. A heavier mass is only rough, and the interpolation's noise can make it far too light.", "These masses can depend strongly on the U, and with the same U two codes differed by a quarter in one of our tests. Real carriers in such a crystal may hop as small polarons, which are left out.", "Coordinates of k are in the reciprocal axes of the conventional cell.", "The remaining notes are on the crystal's structure and ground state.", "In our tests on oxides, the gap in r²SCAN with a U missed measured ones by 0.5 eV on average, and was about as often too wide as too narrow.", "r²SCAN+U can choose the wrong magnetic order, or give one to a crystal that really has none."], "caution": "Some of these results are doubtful; see the notes after them.", "values": {"electron_mass_mₑ": 4.8, "electron_masses_by_direction_mₑ": {"along a": 1.6, "at 20° from b": "over 50", "at 16° from the normal to the ab plane": "over 50"}, "electron_density_of_states_mass_mₑ": 5.7, "effective_density_of_conduction_states_at_300_K_per_cm3": 3.4e+20, "conduction_bottom_at": "zone-boundary point k = (0.5, 0.5, 0)", "distance_to_the_next_conduction_band_of_its_spin_eV": 0.52, "distance_to_the_conduction_bottom_of_the_other_spin_eV": 0.35, "hole_mass_mₑ": 9.7, "hole_masses_by_direction_mₑ": {"along a": 3.6, "at 23° from b": "over 50", "at 20° from the normal to the ab plane": "over 50"}, "hole_density_of_states_mass_mₑ": 6.5, "effective_density_of_valence_states_at_300_K_per_cm3": 4.1e+20, "valence_top_at": "zone-boundary point k = (0.5, 0.5, 0.5)", "distance_to_the_next_valence_band_of_its_spin_eV": 0.31, "distance_to_the_valence_top_of_the_other_spin_eV": 0.05}, "structure": {"cell": {"a": 5.5, "b": 6.345, "c": 9.272, "alpha": 76.23, "beta": 82.15, "gamma": 78.3}, "sites": [["Ca", "1a", 0.0188, -0.0084, 0.0037], ["Cr", "1a", 0.0778, 0.4803, 0.0365], ["Cr", "1a", 0.2644, 0.5852, 0.4144], ["Cr", "1a", 0.6192, 0.2815, 0.2408], ["Cr", "1a", 0.8066, 0.3785, 0.6111], ["P", "1a", 0.138, 0.1399, 0.3616], ["P", "1a", 0.2491, 0.2858, 0.7293], ["P", "1a", 0.6364, 0.587, 0.9134], ["P", "1a", 0.7413, 0.7222, 0.2857], ["O", "1a", 0.057, 0.1324, 0.7365], ["O", "1a", 0.1161, 0.4977, 0.6257], ["O", "1a", 0.1386, 0.1934, 0.1867], ["O", "1a", 0.2066, 0.8972, 0.4161], ["O", "1a", 0.2405, 0.3041, 0.8936], ["O", "1a", 0.3308, 0.2633, 0.3975], ["O", "1a", 0.3656, 0.6622, 0.9746], ["O", "1a", 0.5152, 0.2178, 0.6689], ["O", "1a", 0.5443, 0.6089, 0.2438], ["O", "1a", 0.6451, 0.5451, 0.7605], ["O", "1a", 0.6953, 0.9692, 0.2167], ["O", "1a", 0.7619, 0.3663, 0.023], ["O", "1a", 0.7439, 0.6643, 0.4541], ["O", "1a", 0.8254, 0.7331, 0.9257], ["O", "1a", 0.8827, 0.2387, 0.4317], ["O", "1a", 0.9986, 0.6379, 0.2032]], "relaxed_in": "r²SCAN+U (U = 1 eV on Cr)", "starting_structure": "a calculated one from the Materials Project"}, "ground_state": {"method": "r²SCAN+U", "program": "dft", "energy_above_hull_meV_per_atom": 96, "magnetic_order": "ferrimagnetic"}, "notes_on_the_results": {"notes": ["The conduction band comes within 0.02 eV of its bottom at the zone-boundary point k = (0.5, 0.5, 0.5) too.", "Electrons, whose edge lies at the zone-boundary point k = (0.5, 0.5, 0): 1.63 mₑ along a, 130 at 20° from b and 230 at 16° from the normal to the ab plane, with a harmonic mean of 4.79. Their band comes within 0.02 eV of that edge at the zone-boundary point k = (0.5, 0.5, 0.5), where the gap counts as direct. Their density-of-states mass, that of one band with both spins which would hold as many carriers as all their valleys do, is 5.67 mₑ. At the edge's own wavevector, the next band of its spin lies 0.65 eV higher. Among the states within 0.1 eV of the edge, that vertical distance falls to about 0.52 eV. The other spin's edge lies about 0.35 eV higher.", "Holes, whose edge lies at the zone-boundary point k = (0.5, 0.5, 0.5): 3.56 mₑ along a, 55 at 23° from b and 90 at 20° from the normal to the ab plane, with a harmonic mean of 9.67. Their density-of-states mass, that of one band with both spins which would hold as many carriers as all their valleys do, is 6.48 mₑ. At the edge's own wavevector, the next band of its spin lies 0.43 eV lower. Among the states within 0.1 eV of the edge, that vertical distance falls to about 0.31 eV. The other spin's edge lies about 0.05 eV lower.", "The gap of these bands, 0.91 eV, is well under HSE06's, 2.19, but HSE06 can overstate the gaps of such compounds, so either may be the nearer."], "on_the_method": {"known_error": "We have no test on magnets or on bands as narrow as its electrons' and holes', whose masses depend strongly on the functional and the U, and whose real carriers often hop as small polarons."}}, "run_times": {"this_property": ["r²SCAN+U single point with band energies, 4 runs (25 atoms, 144 k-points, spin-polarised): from 1.7 min (bands at 98 k-points) to 2.7 min (bands at 320 k-points) on 16 vCPUs (AMD EPYC), summing to 8.2 min.", "BoltzTraP2, band interpolation and Boltzmann transport (25 atoms, 5 bands, 367 irreducible k-points): 3 s on 4 vCPUs (Intel Xeon).", "Together these used 2.2 vCPU-hours."]}}